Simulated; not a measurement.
{"formula": "Cu2HgSnTe4", "space_group": "I-42m", "property": "lattice thermal conductivity", "of": {"temperature_K": 600}, "method": {"name": "the phonons' Boltzmann equation with three-phonon, four-phonon and isotope scattering but none by electrons, and wave-like tunnelling between branches, on forces from r²SCAN+rVV10", "program": "The DFT code, phono3py 4.13 and FourPhonon 1.3, with our own scripts for the force constants", "known_error": "In our tests near 300 K, some in PBEsol, crystals that were too anharmonic for this method or had imaginary modes came out at 0.3 to 4 times the measured value."}, "notes": ["The crystal is taken as perfectly ordered, and any mixing of its elements on one kind of site, as in a solid solution, would usually lower the conductivity, and greatly if their masses differ widely.", "The supercells' electrons are smeared by 0.2 eV, which weakens any anomaly that comes from the Fermi surface.", "Wavevectors q are in the reciprocal axes of the conventional cell.", "The values leave out spin–orbit coupling.", "The remaining notes are on the crystal's structure and ground state.", "r²SCAN+rVV10 puts Cu's and Ag's filled d levels too high, so such a compound's gap is typically 0.6 to 1.1 eV too narrow, and can close."], "caution": "Some of these results are doubtful; see the notes after them.", "values": {"conductivity_W_per_m_K": null}, "structure": {"cell": {"a": 6.222, "c": 12.291}, "sites": [["Cu", "4d", 0, 0.5, 0.25], ["Hg", "2a", 0, 0, 0], ["Sn", "2b", 0, 0, 0.5], ["Te", "8i", 0.2476, 0.2476, 0.3574]], "relaxed_in": "r²SCAN+rVV10", "starting_structure": "a calculated one from the Materials Project"}, "ground_state": {"method": "r²SCAN+rVV10", "program": "dft", "energy_above_hull_meV_per_atom": 2, "magnetic_order": "none"}, "notes_on_the_results": {"notes": ["The conductivity isn't settled at 600 K, since in displacements as large as thermal motion's the cubic forces are 32.8% of the harmonic ones, and we trust this perturbation theory only up to 30%. The fitted force constants give no imaginary phonon.", "The solution itself came to 1.04 W/(m K), as a mean over directions. That and the figures below may be far off, and count as no values. In our tests, crystals that were too anharmonic mostly came out at 0.4 to 0.9 times their measured conductivities, but CuI at 4 times. The force constants were fitted to the forces in 140 randomly displaced supercells, without the long-range forces of Born charges, which need a gap.", "By direction, the solution came to 1.15 W/(m K) in the plane of a and b, and 0.83 along c.", "In r²SCAN+rVV10 the crystal has no gap, or one of under 0.1 eV. Heat that electrons carry, which is most of a good metal's, is left out, and so is their scattering of phonons. In our test, InAs, InSb and black phosphorus, whose calculated gaps are under 0.1 eV, came within 13% of their measured conductivities. Cu, TiC and θ-TaN came within 15% of the lattice's part in published calculations that have that scattering, but W was 4 times as high. Al was about 2 to 3.5 times as high as published even without it.", "The heat capacity is 1.38 MJ/(m³ K). In displacements as large as classical thermal motion's, the cubic forces are 33% of the harmonic ones. The strongest bonds set that figure, which says little of a loosely held atom. Over all the modes, most of which carry little heat, the phonons' widths are on average 6.5% of their frequencies, and would be 3.4% without four-phonon scattering. Four-phonon collisions make 37% of the scattering of those that carry the heat.", "Half of the heat is carried by phonons below 22 cm⁻¹, and nine tenths below 74, in a spectrum that reaches 193. Half is carried by free paths of over 25 nm, in modes that hold 0.51% of the heat capacity. Half is carried by phonons that are faster than 1.6 km/s, and half by those that live longer than 15 ps. These medians follow whichever modes still carry the heat, so more scattering can raise them.", "By frequency, in steps of 10 cm⁻¹ from zero, the shares of the heat are 19, 29, 16, 5, 8, 7, 4, 4, 3 and 2%, with 3% above 100. By branch, counted from the lowest at each wavevector, the first 6 carry 30, 24, 13, 4, 5 and 3%, and the other 18 together 21%.", "These are the 8 modes with the largest shares of the heat on this mesh of 1,210 wavevectors, each with its number of equivalent wavevectors, its frequency, speed and lifetime, and their joint share: branch 2 at q = (1/11, 0, 0), ×4, 10 cm⁻¹, 1.9 km/s, 160 ps, 6.2%; branch 1 at q = (1/11, 0, 0), ×4, 9 cm⁻¹, 1.8 km/s, 150 ps, 5.5%; branch 1 at q = (1/11, 0, 1/5), ×8, 10 cm⁻¹, 1.3 km/s, 140 ps, 4.7%; branch 3 at q = (1/11, 0, 0), ×4, 15 cm⁻¹, 3.1 km/s, 40 ps, 4.2%; branch 3 at q = (0, 0, 1/5), ×2, 17 cm⁻¹, 3.1 km/s, 49 ps, 3.0%; branch 2 at q = (1/11, 0, 1/5), ×8, 14 cm⁻¹, 1.8 km/s, 43 ps, 2.8%; branch 1 at q = (1/11, 1/11, 0), ×4, 9 cm⁻¹, 1.3 km/s, 160 ps, 2.5%; branch 1 at q = (1/11, 1/11, 1/5), ×8, 13 cm⁻¹, 1.4 km/s, 66 ps, 2.1%. The modes nearest Γ also stand for the longer waves that the mesh misses, so their shares, and those of the lowest frequencies, depend on the mesh. The four-phonon rates are sampled at random, so the lifetime and share of a mode that is scattered mostly that way can be far off.", "It would be 62% higher without four-phonon scattering, the same with one isotope of each element, and 1% lower by relaxation times, which treat every collision as resisting the flow. Tunnelling between modes gives 9% of it, or 0.10 W/(m K), which is left out of the shares of the heat above. Tunnelling isn't calculated again for any figure in grains, with one isotope or without four-phonon scattering. Our own correction for the longest sound waves, which phono3py's mesh samples poorly, gives 14% of the conductivity. In grains of 100 nm, whose walls scatter every phonon, it is 0.72 W/(m K), or 69% as much.", "At 600 K its phonons are strongly damped. Heat then also shifts their frequencies, which is left out, and can change the value by a third or more.", "A separate calculation of its harmonic spectrum, by frozen waves, found no imaginary mode at its own wavevectors."]}, "run_times": {"this_property": ["Drawing of randomly displaced supercells: 1 s on 4 vCPUs (Intel Xeon).", "r²SCAN+rVV10 single point, 144 runs: from 25 s (24 atoms, 36 k-points) to 4.4 min (40 atoms, 60 k-points) on 16 vCPUs, summing to 3.0 h.", "phono3py and FourPhonon, phonon Boltzmann transport with three-phonon scattering and randomly sampled four-phonon processes, after a fit of force constants to given forces (8 atoms, 1,210 three-phonon q-points): 2.4 min on 16 vCPUs (AMD EPYC).", "Together these used 48 vCPU-hours."]}}